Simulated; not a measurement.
{"formula": "BaHfGe2O7", "space_group": "C2", "property": "lattice thermal conductivity", "of": {"temperature_K": 300}, "method": {"name": "the phonons' Boltzmann equation with three-phonon, four-phonon and isotope scattering, and wave-like tunnelling between branches, on forces from r²SCAN", "program": "The DFT code, phono3py 4.13 and FourPhonon 1.3, with our own scripts for the force constants", "known_error": "In our test of r²SCAN near 300 K on 44 crystals that are bonded in three dimensions, it lay typically 13% above single crystals' measured values and 50% above polycrystals', and one in ten was off by a factor of 2."}, "notes": ["The crystal is taken as perfectly ordered, and any mixing of its elements on one kind of site, as in a solid solution, would usually lower the conductivity, and greatly if their masses differ widely.", "The conductivity is a mean over directions, for the perfect lattice as it is at 0 K, whether or not that survives to this temperature.", "The force constants were fitted to the forces in 142 randomly displaced supercells, with Born charges found by perturbation theory with r²SCAN.", "The strongest bonds set the cubic forces' share, which says little of a loosely held atom.", "The carriers' medians are weighted by the heat that each mode carries, and that of the free path needn't be the product of the other two. These medians follow whichever modes still carry the heat, so more scattering can raise them.", "The carriers' speed along a direction is only its part that way, and the figures that name no direction are of the mean.", "Branches are counted from the lowest at each wavevector.", "The phonons' mesh has 770 wavevectors, and a listed mode's share of the heat is that of all its equivalent wavevectors together. The modes nearest Γ also stand for the longer waves that the mesh misses, so their shares, and those of the lowest frequencies, depend on the mesh.", "Tunnelling between branches is in the conductivity, and is left out of the shares of the heat and of the medians.", "An element's sites are numbered in the order in which the structure lists them.", "Wavevectors q are in the reciprocal axes of the conventional cell.", "The values leave out spin–orbit coupling.", "The remaining notes are on the crystal's structure and ground state.", "The gap in r²SCAN is typically 20 to 30% too narrow, by our tests."], "structure": {"cell": {"a": 7.376, "b": 8.92, "c": 4.867, "beta": 99.07}, "sites": [["Ba", "2a", 0, 0, 0], ["Hf", "2a", 0, 0.5867, 0], ["Ge", "4c", 0.2142, 0.2646, 0.4328], ["O", "2b", 0, 0.1857, 0.5], ["O", "4c", 0.1346, 0.7647, 0.2578], ["O", "4c", 0.1658, 0.4292, 0.2378], ["O", "4c", 0.2045, 0.6263, 0.7727]], "relaxed_in": "r²SCAN", "starting_structure": "a calculated one from the Alexandria database"}, "values": {"conductivity_W_per_m_K": 4.2, "conductivity_by_axis_W_per_m_K": {"a": 4.5, "b": 2.7, "c": 5.0}, "principal_conductivities_W_per_m_K": [2.7, 3.9, 5.8], "isotopically_pure_conductivity_W_per_m_K": 4.2, "conductivity_in_100_nm_grains_W_per_m_K": 3.0, "conductivity_by_axis_within_one_100_nm_grain_W_per_m_K": {"a": 3.3, "b": 2.1, "c": 3.5}, "frequency_below_which_heat_is_carried_in_100_nm_grains_cm-1": {"50%": 75, "90%": 235}, "percent_of_heat_by_the_lowest_three_branches_in_100_nm_grains": 60, "lattice_thermal_diffusivity_mm2_per_s": 1.9, "isochoric_heat_capacity_MJ_per_m3_K": 2.18, "heat_carriers": {"median_free_path_nm": 22, "median_speed_km_per_s": 2.8, "median_lifetime_ps": 6.8, "percent_of_heat_capacity_that_carries_half_the_heat": 1.0}, "heat_carriers_along_the_best_direction": {"median_speed_km_per_s": 2.3, "median_lifetime_ps": 6.9, "percent_of_heat_capacity_that_carries_half_the_heat": 0.75}, "heat_carriers_along_the_worst_direction": {"median_speed_km_per_s": 1.9, "median_lifetime_ps": 6.1, "percent_of_heat_capacity_that_carries_half_the_heat": 0.56}, "frequency_below_which_heat_is_carried_cm-1": {"50%": 57, "90%": 175}, "percent_of_heat_by_frequency_cm-1": {"0 to 50": 45, "50 to 100": 35, "100 to 150": 8, "150 to 200": 3, "200 to 250": 2, "250 to 300": 2, "over 300": 4}, "percent_of_heat_by_branch": {"1": 23, "2": 29, "3": 17, "4": 13, "5": 3, "6": 2, "7 to 33": 13}, "modes_that_carry_the_most_heat": [{"branch": 3, "at": "q = (0, 0, 1/11)", "equivalent_wavevectors": 2, "frequency_cm-1": 35, "speed_km_per_s": 5.6, "lifetime_ps": 39, "percent_of_heat": 3.5}, {"branch": 1, "at": "q = (0, 0, 1/11)", "equivalent_wavevectors": 2, "frequency_cm-1": 21, "speed_km_per_s": 3.7, "lifetime_ps": 62, "percent_of_heat": 2.4}, {"branch": 2, "at": "q = (1/7, 0, −1/11)", "equivalent_wavevectors": 2, "frequency_cm-1": 24, "speed_km_per_s": 3.0, "lifetime_ps": 92, "percent_of_heat": 2.4}, {"branch": 1, "at": "q = (1/7, 0, 0)", "equivalent_wavevectors": 2, "frequency_cm-1": 19, "speed_km_per_s": 3.2, "lifetime_ps": 68, "percent_of_heat": 2.1}, {"branch": 2, "at": "q = (0, 0, 1/11)", "equivalent_wavevectors": 2, "frequency_cm-1": 23, "speed_km_per_s": 3.5, "lifetime_ps": 57, "percent_of_heat": 2.1}, {"branch": 2, "at": "q = (1/7, 0, 0)", "equivalent_wavevectors": 2, "frequency_cm-1": 24, "speed_km_per_s": 3.5, "lifetime_ps": 53, "percent_of_heat": 2.0}, {"branch": 2, "at": "q = (0, 1/5, 1/11)", "equivalent_wavevectors": 4, "frequency_cm-1": 28, "speed_km_per_s": 3.1, "lifetime_ps": 30, "percent_of_heat": 1.6}, {"branch": 3, "at": "q = (1/7, 0, 0)", "equivalent_wavevectors": 2, "frequency_cm-1": 41, "speed_km_per_s": 5.8, "lifetime_ps": 16, "percent_of_heat": 1.6}], "heat_capacity_weighted_anharmonic_linewidth_percent_of_frequency": 2.0, "cubic_forces_at_classical_thermal_displacements_percent_of_harmonic": 15, "four_phonon_percent_of_heat_carrying_phonons_scattering": 7, "tunnelling_percent_of_conductivity": 6}, "ground_state": {"method": "r²SCAN", "program": "dft", "energy_above_hull_meV_per_atom": 49, "magnetic_order": "none"}, "notes_on_the_results": {"notes": ["The direction of the lowest principal value lies along b.", "The conductivity would be 7% higher without four-phonon scattering, and 1% lower in the relaxation-time approximation.", "Our own correction for the longest sound waves, which phono3py's mesh samples poorly, gives 12% of the conductivity.", "The grains' walls are taken to scatter every phonon. The conductivity in grains includes 0.24 W/(m K) of tunnelling, which was calculated again with the walls' scattering added to the modes' widths. The values by axis within one grain include tunnelling.", "Tunnelling isn't calculated again for the mean values without four-phonon scattering and with one isotope of each element, but is held at 0.24 W/(m K).", "By the fitted force constants, the lowest optical mode at Γ is 43 cm⁻¹, moving the atoms mostly along c, with 57% of its kinetic energy on Ba, 22% on O (12% on O2) and 17% on Hf; and the lowest mode of the waves that double the cell, at q = (1/2, 1/2, 0), is 44 cm⁻¹, with 41% of its kinetic energy on Hf, 21% on O, 19% on Ba and 19% on Ge. A mode can be low because its atoms are heavy, so these shares needn't show which atom is held most loosely.", "A separate calculation of its harmonic spectrum, by frozen waves, found no imaginary mode at its own wavevectors."]}, "run_times": {"this_property": ["Drawing of randomly displaced supercells: 1 s on 4 vCPUs (Intel Xeon).", "r²SCAN single point, 118 runs: from 7 s (33 atoms, 2×2×2 k-mesh) to 36 s (33 atoms, 18 k-points) on 4 vCPUs (AMD EPYC), summing to 33 min.", "r²SCAN single point, 28 runs: from 9 s (44 atoms, 12 k-points) to 14 s (55 atoms, 12 k-points) on 16 vCPUs (AMD EPYC), summing to 5.4 min.", "r²SCAN DFPT permittivity and Born charges with their ground state (11 atoms, 64 k-points, further k-points of its own for the field's response): 14 s on 16 vCPUs (AMD EPYC).", "phono3py and FourPhonon, phonon Boltzmann transport with three-phonon scattering and randomly sampled four-phonon processes, after a fit of force constants to given forces (11 atoms, 770 three-phonon q-points): 12 min on 16 vCPUs (AMD EPYC).", "Together these used 6.9 vCPU-hours."]}}